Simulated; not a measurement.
{"formula": "LaScNi2Ge2", "space_group": "P-3m1", "property": "plasma frequency and Fermi velocity", "method": {"name": "r²SCAN", "program": "The DFT code and BoltzTraP2 26.3.1", "known_error": "In our tests on 28 metals, its plasma frequencies missed the measured ones by 13% in the median and were mostly too high, most of all in the magnets Fe and FeSn, at 1.7 and 2.6 times the measured."}, "notes": ["BoltzTraP2 interpolated the bands from 231 irreducible k-points. The sums over the Fermi surface are at 300 K, without spin–orbit coupling. The plasma frequency is Drude's, unscreened. All electrons are taken to have one mean free path λ, which isn't calculated. Correlations that make electrons heavier are left out."], "values": {"plasma_frequency_eV": 3.82, "rms_fermi_velocity_1e5_m_per_s": 5.03, "resistivity_times_mean_free_path_1e-16_ohm_m2": 17.4, "lowest_plasma_frequency_eV": 3.52, "highest_plasma_frequency_eV": 3.96, "resistivity_times_mean_free_path_along_best_axis_1e-16_ohm_m2": 16.8, "resistivity_times_mean_free_path_along_worst_axis_1e-16_ohm_m2": 18.9}, "structure": {"cell": {"a": 4.202, "c": 7.109}, "sites": [["La", "1a", 0, 0, 0], ["Sc", "1b", 0, 0, 0.5], ["Ni", "2d", "1/3", "2/3", 0.3269], ["Ge", "2d", "1/3", "2/3", 0.7055]], "relaxed_in": "r²SCAN", "starting_structure": "a calculated one from the Alexandria database"}, "ground_state": {"method": "r²SCAN", "program": "dft", "energy_above_hull_meV_per_atom": 0, "magnetic_order": "none"}, "notes_on_the_results": {"notes": ["The plasma frequency is 3.96 eV in the ab plane and 3.52 along c, with a root mean square of 3.82. On their own k-mesh, these sums have 0.40 states per eV and atom at the Fermi level.", "The resistivity times λ is 16.8 × 10⁻¹⁶ Ω m² in the ab plane and 18.9 along c, with a harmonic mean of 17.4."]}, "run_times": {"this_property": ["r²SCAN single point with band energies, 2 runs (6 atoms, 450 k-points): 11 s (bands at 94 k-points) and 16 s (bands at 231 k-points) on 4 vCPUs (AMD EPYC).", "r²SCAN single point with band energies (6 atoms, 450 k-points, bands at 320 k-points): 9 s on 16 vCPUs (AMD EPYC).", "BoltzTraP2, band interpolation and Boltzmann transport, 2 runs (6 atoms, 5 bands): 4 s (94 irreducible k-points) and 4 s (231 irreducible k-points) on 4 vCPUs (AMD EPYC).", "Together these used 4.7 vCPU-minutes."]}}